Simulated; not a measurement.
{"formula": "K3PuP2S8", "space_group": "P2_1/c", "property": "relaxed structure and formation energy", "method": {"name": "r²SCAN+rVV10", "program": "dft", "known_error": "On compounds of Pa to Cm in our tests, with or without rVV10, it missed over 50 measured formation enthalpies by 0.07 to 0.08 eV per atom and 147 volumes by 2.2% on average."}, "notes": ["The values with spin–orbit coupling rest on a further run, with no atom moved and the spins started along c. All the others leave it out. With Pa to Cm we haven't tested the coupling's effect on the formation energy against measurement, and it can differ much between functionals and between programs.", "The hull is built from a list of measured and predicted phases of these elements, in the same method. Most of those were relaxed by a learned potential and then loosely by DFT, which in a few left the potential's cell as it was.", "In our tests the cohesive energies of Th to Cm missed by up to 1 eV per atom.", "The density takes Pu's mass number as 244.", "A label such as K1 counts that element's sites, in the structure's order.", "Our list of phases has no other structure of this formula, so none was compared.", "A partly filled 5f shell has several states in r²SCAN, and a calculation can end in one that is up to 0.1 eV per atom above the lowest, with another gap and another ranking of the magnetic orders.", "The moments on plutonium are the spins alone, without the orbital moment, which opposes the spin and is usually as large or larger. The real moments on plutonium, and their order, may be quite different, or they may vanish. With five 5f electrons plutonium's real moment is about 1 μB at most, and with six it is zero, so a larger spin here doesn't mean a larger real moment.", "Plutonium has no stable isotope, so this crystal is radioactive.", "With spin–orbit coupling a gap in r²SCAN+rVV10 is usually too narrow, so it needn't be nearer the real one than the gap without.", "r²SCAN+rVV10 can choose the wrong magnetic order, or give one to a crystal that really has none."], "caution": "Some of these results are doubtful; see the notes after them.", "structure": {"cell": {"a": 8.9, "b": 17.02, "c": 9.368, "beta": 88.41}, "sites": [["K", "4e", 0.1066, 0.2084, 0.1363], ["K", "4e", 0.2296, 0.0251, 0.5186], ["K", "4e", 0.3925, 0.7023, 0.8627], ["Pu", "4e", 0.278, 0.5101, 0.4665], ["P", "4e", 0.0267, 0.6005, 0.723], ["P", "4e", 0.4905, 0.1058, 0.2468], ["S", "4e", 0.0387, 0.0192, 0.182], ["S", "4e", 0.0681, 0.6286, 0.9264], ["S", "4e", 0.1721, 0.6562, 0.5853], ["S", "4e", 0.1899, 0.1304, 0.8223], ["S", "4e", 0.2865, 0.6208, 0.2238], ["S", "4e", 0.3645, 0.174, 0.3764], ["S", "4e", 0.4533, 0.5144, 0.7469], ["S", "4e", 0.454, 0.1296, 0.0356]], "relaxed_in": "r²SCAN+rVV10", "before_relaxation": {"source": "a measured one from the Crystallography Open Database", "space_group": "P2_1/c", "cell": {"a": 9.157, "b": 16.866, "c": 9.538, "beta": 90.61}, "sites": [["K", "4e", 0.1159, 0.2125, 0.1335], ["K", "4e", 0.2314, 0.0321, 0.5139], ["K", "4e", 0.3787, 0.7064, 0.8745], ["Pu", "4e", 0.2714, 0.5142, 0.4757], ["P", "4e", 0.025, 0.5979, 0.7208], ["P", "4e", 0.4956, 0.0999, 0.2447], ["S", "4e", 0.0418, 0.022, 0.1781], ["S", "4e", 0.0671, 0.6255, 0.9215], ["S", "4e", 0.1634, 0.658, 0.5915], ["S", "4e", 0.1863, 0.1274, 0.8282], ["S", "4e", 0.2847, 0.6123, 0.2257], ["S", "4e", 0.3827, 0.177, 0.3604], ["S", "4e", 0.4422, 0.5174, 0.7604], ["S", "4e", 0.4648, 0.1207, 0.0335]]}}, "values": {"formation_energy_eV_per_atom": -1.201, "energy_above_hull_meV_per_atom": 0, "cohesive_energy_eV_per_atom": 3.93, "band_gap_eV": 0.85, "gap_is_direct": true, "least_direct_gap_eV": 0.85, "density_g_per_cm3": 3.18, "volume_Å3_per_atom": 25.33, "magnetic_order": "antiferromagnetic", "kind_of_order_is_decided_in_this_method": false, "net_moment_μB_per_formula_unit": 0.0, "formation_energy_with_spin_orbit_eV_per_atom": -1.193, "band_gap_with_spin_orbit_eV": 0.71, "dimensions_of_bonding": 3, "is_polar": false, "nearest_neighbours_Å": {"P–S": 2.0, "Pu–S": 2.87, "K–S": 3.09}, "neighbours": {"K1": "8 S at 3.24 to 3.86 Å [1 more S at 3.99 Å]", "K2": "9 S at 3.09 to 3.71 Å", "K3": "9 S at 3.19 to 3.75 Å [2 more S at 4.13 to 4.24 Å]", "Pu": "9 S at 2.87 to 3.18 Å", "P1 and P2": "4 S at 2.00 to 2.08 Å", "S1 and S7": "1 P at 2.07 to 2.08 Å, 2 Pu at 2.94 to 3.18 Å and 3 K at 3.26 to 3.71 Å", "S2": "1 P at 2.01 Å and 4 K at 3.12 to 3.24 Å", "S3, S4 and S5": "1 P at 2.03 to 2.05 Å, 1 Pu at 2.87 to 2.95 Å and 3 K at 3.19 to 3.75 Å", "S6": "1 P at 2.00 Å and 5 K at 3.09 to 3.86 Å", "S8": "1 P at 2.05 Å, 2 Pu at 2.93 and 3.13 Å and 2 K at 3.32 and 3.48 Å"}, "shortest_distances_of_other_pairs_Å": {"Pu–P": 3.27, "K–P": 3.52}, "lowest_mixture_of_other_formulas": [{"formula": "KPuP2S7", "space_group": "P2_1/c", "share_of_atoms": 0.449, "formation_energy_eV_per_atom": -1.009, "structure_is_from": "the Materials Project"}, {"formula": "K3PS4", "space_group": "Pnma", "share_of_atoms": 0.408, "formation_energy_eV_per_atom": -1.195, "structure_is_from": "the Materials Project"}, {"formula": "Pu3S5", "space_group": "Pnma", "share_of_atoms": 0.082, "formation_energy_eV_per_atom": -2.043, "structure_is_by_analogy": true}, {"formula": "K4P2S6", "space_group": "P2_1/c", "share_of_atoms": 0.061, "formation_energy_eV_per_atom": -1.123, "structure_is_from": "the Materials Project"}], "energy_above_that_mixture_meV_per_atom": -24}, "measured": ["The calculation began from the structure of COD 4124499 (Journal of the American Chemical Society 124, 1327, 2002).", "Measured: volume 26.30 Å³/atom (diffraction)."], "notes_on_the_results": {"notes": ["DFT reaches this structure both by itself and after a learned potential has taken the relaxation's first steps. No distortion of lower symmetry was looked for, except any that an order of spins or orbitals brings, so the crystal may be unstable against one.", "Through its 9 S, Pu shares faces with 1 Pu and 1 P, and edges with 1 Pu and 3 P. Through its 4 S, P1 shares edges with 2 Pu. Through its 4 S, P2 shares a face with 1 Pu, and an edge with 1 Pu. That count leaves out K.", "The formation energy is relative to bcc K, distorted δ-Pu (not its usual form, antiferromagnetic in r²SCAN+rVV10, unlike the real metal), black P (measured enthalpies usually start from red P or else from white P, which lies higher) and orthorhombic S₈.", "The relaxed crystal is itself among the listed phases, one from the Materials Project, and the Materials Project or the COD lists a sample in its space group.", "The magnetic order is undecided, since the lowest states are too close to rank with confidence.", "The band gap is direct, at the zone-boundary point k = (0.5, 0, 0.5). The conduction bands are as low at the zone-boundary point k = (0.5, 0.5, 0), to within 0.01 eV. r²SCAN puts the filled 5f levels of plutonium too high and the empty ones too low, so the real gap may be much wider than r²SCAN's. Here k is in the reciprocal axes of the conventional cell.", "Its band edges weren't searched for again with spin–orbit coupling, so its gap with that may be too wide."]}, "run_times": {"relaxation_and_ground_state": ["The learned potential PET-OMat, first guess at the structure, which DFT may not use (56 atoms): 28 s on 4 vCPUs (AMD EPYC).", "r²SCAN+rVV10 single point, 25 runs (spin-polarised): from 2.4 min (56 atoms, 36 k-points, light settings) to 25 min (56 atoms, 16 k-points, light settings) on 16 vCPUs, summing to 4.1 h.", "r²SCAN+rVV10 single point, 6 runs (spin-polarised): from 12 min (112 atoms, 8 k-points, light settings) to 25 min (56 atoms, 32 k-points) on 32 vCPUs (Intel Xeon), summing to 2.1 h.", "r²SCAN+rVV10 relaxation, with its SCF unconverged (56 atoms, 16 k-points, spin-polarised, 14 steps): 52 min on 16 vCPUs (Intel Xeon).", "r²SCAN+rVV10 relaxation (56 atoms, 16 k-points, spin-polarised, 22 steps): 98 min on 32 vCPUs (AMD EPYC).", "r²SCAN+rVV10 relaxation, 4 runs (56 atoms, spin-polarised): from 9.5 min (8 k-points, 6 steps) to 49 min (18 k-points, 13 steps) on 16 vCPUs, summing to 1.8 h.", "r²SCAN+rVV10 single point with band energies, 3 runs (56 atoms, spin-polarised): from 2.5 min (8 k-points, bands at 16 k-points) to 17 min (36 k-points, bands at 102 k-points) on 16 vCPUs, summing to 29 min.", "r²SCAN+rVV10+SOC single point with band energies (56 atoms, 8 k-points, bands at 16 k-points): 27 min on 16 vCPUs (AMD EPYC).", "Together these used 243 vCPU-hours."]}}